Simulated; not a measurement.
{"formula": "Mn3RuPt12", "space_group": "P4/mmm", "property": "Bader charges", "method": {"name": "r²SCAN, with Bader's analysis of the density", "program": "our DFT code", "known_error": "In our tests on over 100 crystals, our DFT code's and VASP's mean charges of an element differed by 0.01 e in the median, and by about 0.3 e at most, in perchlorates, where our DFT code's match a calculation with all the electrons."}, "notes": ["Sites are numbered by element in the order of the structure's list, and are given only where an element's atoms differ by 0.05 e or more.", "A Bader charge is not an oxidation state: in a salt it's usually smaller, and in an alloy it also counts how the atoms share the space.", "Our own script averages the atoms' charges, and gives any maximum of the density on a bond between two like atoms of a non-metal or metalloid to those atoms.", "Electrons between the atoms, as in an electride, count as an atom's unless the density has a maximum there.", "The values leave out spin–orbit coupling.", "The remaining notes are on the crystal's structure and ground state.", "The magnetic orders were compared without spin–orbit coupling, which is strong on Ru, and can change which is lowest.", "r²SCAN can give a metal moments that are too large, or that the real one lacks, and can choose the wrong order."], "values": {"mean_charges_e": {"Mn": 1.12, "Ru": 0.62, "Pt": -0.33}, "charges_of_unlike_sites_e": {"Pt1": -0.37, "Pt2": -0.22, "Pt3": -0.37, "Pt4": -0.38, "Pt5": -0.29}, "mean_basin_volumes_Å3": {"Mn": 9.6, "Ru": 13.2, "Pt": 16.5}}, "structure": {"cell": {"a": 3.913, "c": 15.709}, "sites": [["Mn", "1a", 0, 0, 0], ["Mn", "2g", 0, 0, 0.2471], ["Ru", "1b", 0, 0, 0.5], ["Pt", "1c", 0.5, 0.5, 0], ["Pt", "1d", 0.5, 0.5, 0.5], ["Pt", "2h", 0.5, 0.5, 0.2494], ["Pt", "4i", 0, 0.5, 0.1244], ["Pt", "4i", 0, 0.5, 0.3745]], "relaxed_in": "r²SCAN", "starting_structure": "a calculated one from the Alexandria database"}, "ground_state": {"method": "r²SCAN", "program": "our DFT code", "energy_above_hull_meV_per_atom": 19, "magnetic_order": "ferromagnetic"}, "run_times": {"this_property": ["Our DFT code, r²SCAN single point with Bader charges (16 atoms, 864 k-points, spin-polarised): 51 s on 16 vCPUs (AMD EPYC)."]}}